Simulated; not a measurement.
{"fragment": "HCN", "formula": "CHN", "face": "γ-TiAl(110)", "about": "Part of a network of reactions for the thermal atomic layer deposition of TiAl on itself. The slab was cut from the crystal at rev-vdW-DF2's lattice (a = 2.808, c = 4.064 Å), and is 8.4 Å thick, with its lowest 57% of atoms held and Al outermost. Its indices are those of the usual four-atom cell, whose a is √2 times that one. In rev-vdW-DF2 it had the lowest surface energy, by only 1 to 3%, of 8 endings of 5 low-index faces that aren't polar, each in its smallest cell, at chemical potentials midway between those of the film's equilibria with its two neighbouring solids. In rev-vdW-DF2's tests of this slab with Cl, CO and an adatom, a finer k-mesh than the energies' moved an energy of adsorption by up to 0.02 eV (1.3%), a wider cell (where the site was the same) by 0.02 eV (1.4%), and more held layers by 0.09 eV (6.0%), where the percentages are of those energies' mean size. The film is taken to be this form of the crystal, though it may grow in another, or be amorphous. The clean slab has no moment in rev-vdW-DF2, but r²SCAN+rVV10 has a magnetic state that is 5 meV an atom lower, which isn't used.", "method": "Plane-wave PAW DFT. rev-vdW-DF2 made the structures and vibrations, from starts that learned potentials proposed, and r²SCAN+rVV10, optB88-vdW and RPBE are single points on those structures. optB88-vdW is close kin to rev-vdW-DF2, so their agreement shows little, and RPBE has no dispersion, so it binds large fragments too weakly. A star marks what is adsorbed. Each fragment is alone in its cell on a clean face, where a film that grows is crowded and rough. Energies are electronic, with no zero-point energy unless they say so. The slab is Al48Ti36, with its lowest 48 atoms held, in a cell of 1.37 nm² by 22.5 Å, with a dipole correction. Its k-mesh is 2×2 shifted for structures and 3×3 for energies, which are extrapolated from a Gaussian smearing of 0.2 eV. Each energy had a search for lower electronic states. rev-vdW-DF2's also tested for a magnet, and the other methods have spin only where it found one. Free molecules and solids were relaxed in rev-vdW-DF2 too, in cells and meshes of their own, and each method has one cutoff for them and the slab. Atoms count as bonded within 1.22 times the sum of their covalent radii plus 0.1 Å, and hollows of different stacking aren't told apart. Wavenumbers are with the slab held still, so by the reduced mass the stretch of a bond to one of its atoms is too low, by up to about half where that atom is much the lighter.", "search": "The learned potential PET-MAD relaxed 40 starts, which were made by docking it at random sites. It then tried 16 changes to the lowest. Another learned potential relaxed 48 more starts. DFT relaxed 3 of the proposed structures.", "known_errors": ["Against 9 binding energies of H, O and small molecules on Ru, Rh and Ir, derived from measurements, the mean absolute error was 0.33 eV (29% of the mean size) in rev-vdW-DF2, 0.49 (43%) in r²SCAN+rVV10, 0.33 (29%) in optB88-vdW and 0.29 (25%) in RPBE. In rev-vdW-DF2, all of them were too strong. RPBE's error is mostly that of NH₃ and two alkanes, which it binds too weakly or not at all. In rev-vdW-DF2, 7 differences between them of over 0.2 eV (0.61 on average) were 25% off, and 100% had the right sign. So rev-vdW-DF2 missed our pass mark (0.2 eV and 25%, with differences under 50% off and 85% right in sign). Trends between faces are barely tested. No measured case had a halogen, a precursor or a large ligand, or was on Mo or a compound.", "A random 75 early fragments were searched again, about three times as hard and from another seed. In rev-vdW-DF2 that found a state over 0.1 eV lower (3% of a mean formation energy) in 6 of them, by at most 0.8 eV. The larger ones among them had had about 50 to 65 starts on PET-MAD, where later ones have 112."], "adsorption_energy_eV": {"reaction": "HCN(g) → HCN*", "rev-vdW-DF2": -2.53, "r²SCAN+rVV10": -2.63, "optB88-vdW": -2.53, "RPBE": -1.65, "range": "0.98 eV, 42% of their mean size (0.10 eV without RPBE)", "signs": "agree"}, "formation_energy_eV": {"reaction": "CH4(g) + NH3(g) → HCN* + 3 H2(g)", "rev-vdW-DF2": 0.68, "r²SCAN+rVV10": 0.96, "optB88-vdW": 0.57, "RPBE": 1.55, "range": "0.98 eV, 104% of their mean size (0.39 eV without RPBE)", "signs": "agree"}, "desorption": {"about": "Whole, by detailed balance with an ideal gas, assuming that every collision sticks with no barrier, on 15 sites a nm². It may react sooner. The adsorbate's atoms vibrate harmonically on a rigid slab, with imaginary modes and those under 50 cm⁻¹ raised to that, which understates the entropy of what is loosely bound.", "°C": [200, 300, 400], "rev-vdW-DF2_zero_point_change_on_adsorbing_eV": 0.06, "free_energy_of_adsorption_at_10_Pa_eV": {"rev-vdW-DF2": [-1.28, -1.03, -0.77], "r²SCAN+rVV10": [-1.38, -1.12, -0.86], "optB88-vdW": [-1.28, -1.02, -0.76], "RPBE": [-0.4, -0.14, 0.11]}, "log10_rate_constant_per_s": {"rev-vdW-DF2": [-9.5, -4.9, -1.6], "r²SCAN+rVV10": [-10.5, -5.7, -2.4], "optB88-vdW": [-9.4, -4.8, -1.6], "RPBE": [-0.1, 2.9, 5.0], "range": [10.4, 8.6, 7.4], "range_without_RPBE": [1.1, 0.9, 0.8]}}, "in_rev-vdW-DF2": {"bonded": "C to 2 Al and 1 Ti; N to 1 Al and 2 Ti", "bonds_to_the_slab_Å": {"C1–Al(s)": [2.0, 2.35], "C1–Ti(s)": [2.36], "N3–Al(s)": [1.99], "N3–Ti(s)": [2.0, 2.07]}, "own_bonds_Å": {"C1–H2": 1.1, "C1–N3": 1.41}, "bader_charge_e": -2.35, "bader_charges_e": {"C1": -0.76, "H2": 0.02, "N3": -1.61}, "work_function_eV": {"clean": 4.29, "with_it": 4.15}, "d_band_centre_of_the_bonded_atoms_when_clean_eV": 1.13, "largest_move_of_a_slab_atom_Å": 0.56, "wavenumbers_cm-1": "230 329 376 438 505 758 1033 1176 2950", "poses_and_their_eV_above_it_on_the_structures_mesh": [["C to 2 Al and 1 Ti; N to 1 Al and 2 Ti", 0.0], ["C to 2 Al and 2 Ti; N to 2 Al and 1 Ti", 0.44]], "structure_Å": "C1 0.00 0.00 0.83; H2 -0.34 0.48 1.75; N3 -0.92 -0.85 0.18; Ti(s) -0.84 0.59 -1.30; Al(s) 1.17 1.85 -0.04; Al(s) 1.70 -0.91 0.31; Ti(s) -0.80 -2.22 -1.27; Al(s) -2.91 -0.84 0.12"}, "run_times": ["a search for a fragment's poses with the learned potential PET-MAD (87 atoms): 119 s on 16 vCPUs (AMD EPYC).", "relaxations with a learned potential, and not DFT (87 atoms): 8 s on one shared H100.", "rev-vdW-DF2 relaxation of a slab, 4 runs (84 to 87 atoms): 24 to 66 s each on 16 vCPUs (AMD EPYC).", "rev-vdW-DF2 single point on a slab, with a search for lower electronic states, 3 runs (84 to 87 atoms): 16 to 269 s each on 16 vCPUs (AMD EPYC).", "r²SCAN+rVV10 single point on a slab, with a search for lower electronic states, 2 runs (84 to 87 atoms): 80 to 117 s each on 16 vCPUs (AMD EPYC).", "optB88-vdW single point on a slab, with a search for lower electronic states, 2 runs (84 to 87 atoms): 35 to 38 s each on 16 vCPUs (AMD EPYC).", "RPBE single point on a slab, with a search for lower electronic states, 2 runs (84 to 87 atoms): 23 to 89 s each on 16 vCPUs (AMD EPYC, Intel Xeon).", "rev-vdW-DF2 force constants of an adsorbate by finite differences in the DFT code (87 atoms): 382 s on 16 vCPUs (AMD EPYC)."]}